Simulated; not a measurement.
{"formula": "Ho2Pt", "space_group": "Pnma", "property": "orbital make-up of the electronic states", "method": {"name": "r²SCAN, with Löwdin's projections of the states", "program": "our DFT code", "known_error": "In our tests on 61 crystals, our DFT code and VASP agreed within 0.05 eV on a centre and 1 point on a share nine times in ten, but another choice of orbitals often changes a share by 10 to 60% of itself, and typically moves a centre by 0.1 eV, or by 0.3 for an early metal's d and 0.7 for a metal's p."}, "notes": ["Our DFT code projects the states on free atoms' orbitals, made orthogonal by Löwdin's method, and our own script averages over energy, so counts and shares are approximate.", "A shell's centre is the mean energy of the middle 80% of its filled states, over all its element's atoms, and its marks are the means around their 10% and 90% points. Its count includes its share of the bonds, so a formally empty shell has one too.", "Energies are from the Fermi level, and states are counted down to −12 eV, or −17 for Ho 5d. A shell may have gaps between its marks, so its centre is a mean and needn't be a level. Weight in a distant band can pull a mark far out, and the centre too.", "Densities of states are of both spins, and are converged to about 5%, except beside narrow peaks and in dips. Those at the Fermi level are averaged over about 0.1 eV, so beside a steep edge they take in its tail.", "The rest of the states lies in shells that aren't named, such as most elements' outer s, or in no orbital, as between the atoms. Most metals' empty p shells aren't projected on, so their neighbours' counts and shares take in part of that weight.", "The d shell of Ho is wide enough to take in part of the neighbours' states, so its weight in the filled states and at the Fermi level can be too high.", "These states are calculated without spin–orbit coupling, which would split Pt 5d.", "The remaining notes are on the crystal's structure and ground state.", "Ho is calculated as trivalent, with its 4f electrons held in the core, so their moment and levels are left out. Its PAW file is pslibrary's, regenerated with an added f projector that was set by agreement with VASP.", "The ground state's values with spin–orbit coupling are our DFT code's without it, plus the changes that VASP finds in r²SCAN, since our DFT code can't add it with our PAW files that hold 4f electrons in the core."], "values": {"filled_shells": {"Ho 5d": {"electrons_per_atom": 2.1, "centre_eV": -2.1, "lower_mark_eV": -4.3, "upper_mark_eV": -0.2}, "Pt 5d": {"electrons_per_atom": 8.9, "centre_eV": -3.71, "lower_mark_eV": -4.2, "upper_mark_eV": -3.3}}, "states_at_the_fermi_level_per_eV_per_atom": 0.86, "mean_states_per_eV_per_atom_in_ranges_from_the_fermi_level": {"−1.5 to 0 eV": 0.59, "−0.3 to 0 eV": 0.82, "0 to 0.3 eV": 0.82, "0 to 1.5 eV": 0.67}, "shares_at_the_fermi_level_percent": {"Ho 5d": 73, "Pt 5d": 5, "the rest": 21}, "states_at_the_fermi_level_per_eV_per_atom_of_its_element": {"Ho 5d": 0.95, "Pt 5d": 0.14}}, "structure": {"cell": {"a": 7.062, "b": 4.743, "c": 8.697}, "sites": [["Ho", "4c", 0.0084, 0.25, 0.1673], ["Ho", "4c", 0.1436, 0.25, 0.5817], ["Pt", "4c", 0.2412, 0.25, 0.9085]], "relaxed_in": "r²SCAN", "starting_structure": "a calculated one from the Materials Project"}, "ground_state": {"method": "r²SCAN", "program": "our DFT code", "energy_above_hull_meV_per_atom": 0, "magnetic_order_without_4f_moments": "none"}, "notes_on_the_results": {"notes": ["Within 1.5 eV of the Fermi level the density of states, per eV and atom and averaged over about 0.1 eV, is highest (1.38) at the upper end of that range. Within 1.5 eV of the Fermi level it is lowest (0.18) at +1.00 eV."]}, "run_times": {"this_property": ["Our DFT code, r²SCAN single point with density of states (12 atoms, 160 k-points, 1,120-point k-mesh for the density of states): 48 s on 16 vCPUs (AMD EPYC)."]}}